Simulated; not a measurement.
{"formula": "NdGaO3", "space_group": "Pnma", "property": "relaxed structure and ground state", "method": {"name": "HSEsol", "program": "our DFT code", "in_general": "The crystal is relaxed with density functional theory in our DFT code, a plane-wave PAW code, using HSEsol, a hybrid of PBEsol with a quarter of exact exchange at short range, with spin. DFT starts from a learned potential's guess (PET-MAD or PET-OMat) where that lies near the starting structure, and from the starting structure too where the guess goes far. A few collinear magnetic orders are tried wherever a moment survives, and the relaxation keeps the starting symmetry unless such an order lowers it. All this is at 0 K, for perfectly ordered crystals, without zero-point energy, spin–orbit coupling, a Hubbard U or long-range dispersion forces. Here r²SCAN relaxes each crystal first and searches its magnetic orders. HSEsol then relaxes it again on a coarser k-mesh, and its energy is corrected to the usual mesh by the change that r²SCAN shows between the two. In HSE06, where we tested it, that leaves an error of about 2 meV per atom in an insulator, and up to 20 in a metal. Where both functionals give a crystal no moments and a gap of over 0.15 eV, and r²SCAN shows that the coarser mesh displaces its structure, that is corrected in the same way.", "caveats": ["Holding 4f in the core can leave false steps in formation energy against La and Lu, which keep it in the valence. We haven't measured them in HSEsol. A frozen 4f shell overstates the lanthanides' contraction. In our r²SCAN tests against measured cells, insulators' volumes were typically 2% too large with Pr or Nd and 1 to 2% too small with Dy to Tm, against 0.5% too large with Y, La or Lu.", "HSEsol keeps HSE06's screening length, which HSE06's authors chose partly by its agreement with 13 solids' measured band gaps, and this crystal may have been among them.", "Our PAW files hold the 4f electrons of Nd in the core, as those of a trivalent ion, so its 4f moments and levels are left out unless a method treats that shell by name."]}, "notes": ["Nd is calculated as trivalent, with its 4f electrons held in the core, so their moment and levels are left out. Its PAW file is pslibrary's, regenerated by Quantum ESPRESSO 7.5's atomic code with an added f projector that was set by agreement with VASP.", "Holding 4f in the core can leave false steps in formation energy against La and Lu, which keep it in the valence. We haven't measured them in HSEsol. A frozen 4f shell overstates the lanthanides' contraction. In our r²SCAN tests against measured cells, insulators' volumes were typically 2% too large with Pr or Nd and 1 to 2% too small with Dy to Tm, against 0.5% too large with Y, La or Lu."], "structure": {"cell": {"a": 5.477, "b": 7.643, "c": 5.379}, "sites": [["Nd", "4c", 0.0466, 0.25, 0.4888], ["Ga", "4a", 0, 0, 0], ["O", "4c", 0.4817, 0.25, 0.5804], ["O", "8d", 0.2108, 0.5431, 0.7114]], "relaxed_in": "HSEsol", "starting_structure": "a measured one from the Crystallography Open Database", "before_relaxation": {"space_group": "Pnma", "cell": {"a": 5.495, "b": 7.687, "c": 5.418}, "sites": [["Nd", "4c", 0.0427, 0.25, 0.4909], ["Ga", "4a", 0, 0, 0], ["O", "4c", 0.4819, 0.25, 0.5803], ["O", "8d", 0.2092, 0.5426, 0.7098]]}}, "values": {"volume_Å3_per_atom": 11.26, "density_g_per_cm3": 7.73, "formation_energy_eV_per_atom": -2.87, "band_gap_eV": 5.84, "least_direct_gap_eV": 5.91, "magnetic_order_without_4f_moments": "none"}, "measured": ["Measured at an unlisted temperature: a = 5.495 Å, b = 7.687 Å and c = 5.418 Å (Vasylechko et al., Journal of Alloys and Compounds 297, 46, 2000; COD 1522094). The relaxed volume is 1.6% smaller. In the measured cell, the relaxed fractional coordinates put every atom within 0.03 Å of its measured place."], "notes_on_the_results": {"notes": ["Relaxed NdGaO₃: space group Pnma, 20 atoms in the primitive cell, 11.26 Å³ per atom, 7.73 g/cm³", "Neighbours: Nd has 8 O at 2.34 to 2.69 Å [2 more O at 3.08 to 3.13 Å]. Ga has 6 O (4 at 1.96 and 2 at 1.98 Å) [GaO₆ octahedron]. O1 has 2 Ga at 1.96 Å (154° apart) and 2 Nd at 2.34 and 2.43 Å. O2 has 2 Ga at 1.96 and 1.98 Å (154° apart) and 3 Nd (1 at 2.38, 1 at 2.55 and 1 at 2.69 Å). The shortest Nd–Ga distance is 3.13 Å, Nd–Nd 3.75 Å and Ga–Ga 3.82 Å.", "Formation energy: −2.870 eV per atom, from double hcp Nd (space group P6_3/mmc), α-Ga (space group Cmce) and O₂ molecules.", "Magnetism: no moments. Nd's 4f moment is left out, since its 4f electrons are held in the core.", "r²SCAN had relaxed the crystal to 11.57 Å³ per atom.", "Band gap (HSEsol): 5.84 eV, indirect, from the zone-boundary point k = (0.5, 0, 0.5) to Γ. The least direct gap is 5.91 eV, at Γ. On this structure r²SCAN's gap is 4.88 eV, and its least direct gap is 4.99 eV. Here k is in the reciprocal axes of the conventional cell."]}, "run_times": {"this_calculation": ["The learned potential PET-OMat, first guess at the structure, which DFT may not use (20 atoms): 8 s on 4 vCPUs (AMD EPYC).", "Our DFT code, r²SCAN single point, 4 runs (20 atoms): from 6 s (18 k-points) to 21 s (36 k-points, spin-polarised) on 4 vCPUs, summing to 63 s.", "Our DFT code, r²SCAN relaxation (20 atoms, 36 k-points, 5 steps): 15 s on 4 vCPUs (Intel Xeon 6975P-C).", "Our DFT code, HSEsol relaxation (20 atoms, 18 k-points, 6 steps): 3.2 min on 16 vCPUs (Intel Xeon).", "Our DFT code, r²SCAN single point with band energies (20 atoms, 36 k-points, bands at 73 k-points): 10 s on 16 vCPUs (AMD EPYC).", "Our DFT code, r²SCAN single point with band energies (20 atoms, 36 k-points, bands at 15 k-points): 10 s on 4 vCPUs (Intel Xeon).", "Our DFT code, HSEsol single point with band energies (20 atoms, 24 k-points, bands at 1 k-point): 35 s on 16 vCPUs (AMD EPYC).", "Together these used 70 vCPU-minutes."]}}